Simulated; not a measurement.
{"formula": "NdPO4", "space_group": "P6_222", "property": "lattice thermal conductivity", "of": {"temperature_K": 600}, "method": {"name": "the phonons' Boltzmann equation with three-phonon, four-phonon and isotope scattering, and wave-like tunnelling between branches, on forces from r²SCAN", "program": "Our DFT code, phono3py 4.13 and FourPhonon 1.3, with our own scripts for the force constants", "known_error": "In our test of r²SCAN near 300 K on 44 crystals that are bonded in three dimensions, it lay typically 13% above single crystals' measured values and 50% above polycrystals', and one in ten was off by a factor of 2."}, "notes": ["The crystal is taken as perfectly ordered, and any mixing of its elements on one kind of site, as in a solid solution, would usually lower the conductivity, and greatly if their masses differ widely.", "The conductivity is a mean over directions, for the perfect lattice as it is at 0 K, whether or not that survives to this temperature.", "The force constants were fitted to the forces in 78 randomly displaced supercells, with Born charges found by perturbation theory in our DFT code with r²SCAN.", "The strongest bonds set the cubic forces' share, which says little of a loosely held atom.", "The carriers' medians are weighted by the heat that each mode carries, and that of the free path needn't be the product of the other two. These medians follow whichever modes still carry the heat, so more scattering can raise them.", "Branches are counted from the lowest at each wavevector.", "The phonons' mesh has 441 wavevectors, and a listed mode's share of the heat is that of all its equivalent wavevectors together. The modes nearest Γ also stand for the longer waves that the mesh misses, so their shares, and those of the lowest frequencies, depend on the mesh.", "Tunnelling between branches is in the conductivity, and is left out of the shares of the heat and of the medians.", "The 4f levels of Nd, which scatter phonons and hold heat in a real crystal, are left out.", "Wavevectors q are in the reciprocal axes of the conventional cell.", "Our tests of these vibrations against measurement had no crystal with a partly filled 4f shell in the core.", "The remaining notes are on the crystal's structure and ground state.", "A real form can lie above another if it is made at high pressure or temperature. DFT can also misrank two forms, as r²SCAN puts rutile above anatase, and hcp Co above bcc.", "Nd is calculated as trivalent, with its 4f electrons held in the core, so their moment and levels are left out. Its PAW file is pslibrary's, regenerated with an added f projector that was set by agreement with VASP.", "The gap in r²SCAN is usually too narrow, but the 4f levels that are left out, above all Pr's and Tb's, can really lie inside a wide gap, and make the real one narrower still."], "caution": "Some of these results are doubtful; see the notes after them.", "values": {"conductivity_W_per_m_K": 2.6, "conductivity_by_axis_W_per_m_K": {"a": 2.0, "b": 2.0, "c": 3.6}, "isotopically_pure_conductivity_W_per_m_K": 2.6, "conductivity_in_100_nm_grains_W_per_m_K": 2.1, "conductivity_by_axis_within_one_100_nm_grain_W_per_m_K": {"a": 1.7, "b": 1.7, "c": 3.0}, "frequency_below_which_heat_is_carried_in_100_nm_grains_cm-1": {"50%": 63, "90%": 301}, "percent_of_heat_by_the_lowest_three_branches_in_100_nm_grains": 60, "lattice_thermal_diffusivity_mm2_per_s": 1.1, "isochoric_heat_capacity_MJ_per_m3_K": 2.32, "heat_carriers": {"median_free_path_nm": 15, "median_speed_km_per_s": 3.0, "median_lifetime_ps": 4.0, "percent_of_heat_capacity_that_carries_half_the_heat": 1.2}, "frequency_below_which_heat_is_carried_cm-1": {"50%": 57, "90%": 198}, "percent_of_heat_by_frequency_cm-1": {"0 to 100": 80, "100 to 200": 10, "200 to 300": 2, "300 to 400": 1, "400 to 500": 1, "500 to 600": 2, "over 600": 4}, "percent_of_heat_by_branch": {"1": 26, "2": 29, "3": 10, "4": 15, "5": 1, "6": 1, "7 to 54": 18}, "modes_that_carry_the_most_heat": [{"branch": 2, "at": "q = (1/7, 0, 0)", "equivalent_wavevectors": 6, "frequency_cm-1": 24, "speed_km_per_s": 3.0, "lifetime_ps": 42, "percent_of_heat": 6.8}, {"branch": 4, "at": "q = (1/7, 0, 1/9)", "equivalent_wavevectors": 12, "frequency_cm-1": 60, "speed_km_per_s": 5.8, "lifetime_ps": 4.2, "percent_of_heat": 4.4}, {"branch": 4, "at": "q = (1/7, 0, 0)", "equivalent_wavevectors": 6, "frequency_cm-1": 48, "speed_km_per_s": 5.8, "lifetime_ps": 5.5, "percent_of_heat": 3.5}, {"branch": 2, "at": "q = (1/7, 0, 1/9)", "equivalent_wavevectors": 12, "frequency_cm-1": 39, "speed_km_per_s": 3.9, "lifetime_ps": 7.6, "percent_of_heat": 3.4}, {"branch": 2, "at": "q = (0, 0, 1/9)", "equivalent_wavevectors": 2, "frequency_cm-1": 19, "speed_km_per_s": 3.1, "lifetime_ps": 77, "percent_of_heat": 3.3}, {"branch": 1, "at": "q = (2/7, 1/7, 1/9)", "equivalent_wavevectors": 24, "frequency_cm-1": 48, "speed_km_per_s": 4.1, "lifetime_ps": 4.0, "percent_of_heat": 2.8}, {"branch": 1, "at": "q = (0, 0, 1/9)", "equivalent_wavevectors": 2, "frequency_cm-1": 18, "speed_km_per_s": 3.1, "lifetime_ps": 62, "percent_of_heat": 2.7}, {"branch": 4, "at": "q = (1/7, 0, 2/9)", "equivalent_wavevectors": 12, "frequency_cm-1": 91, "speed_km_per_s": 5.7, "lifetime_ps": 2.5, "percent_of_heat": 1.9}], "heat_capacity_weighted_anharmonic_linewidth_percent_of_frequency": 3.3, "cubic_forces_at_classical_thermal_displacements_percent_of_harmonic": 18, "four_phonon_percent_of_heat_carrying_phonons_scattering": 14, "tunnelling_percent_of_conductivity": 14}, "structure": {"cell": {"a": 7.13, "c": 6.357}, "sites": [["Nd", "3c", 0.5, 0, 0], ["P", "3d", 0.5, 0, 0.5], ["O", "12k", 0.137, 0.4464, 0.3152]], "relaxed_in": "r²SCAN", "starting_structure": "a calculated one from the Materials Project"}, "ground_state": {"method": "r²SCAN", "program": "our DFT code", "energy_above_hull_meV_per_atom": 35, "magnetic_order_without_4f_moments": "none"}, "notes_on_the_results": {"notes": ["The conductivity would be 18% higher without four-phonon scattering, and 1% lower in the relaxation-time approximation.", "Our own correction for the longest sound waves, which phono3py's mesh samples poorly, gives 10% of the conductivity.", "The grains' walls are taken to scatter every phonon. The conductivity in grains includes 0.37 W/(m K) of tunnelling, which was calculated again with the walls' scattering added to the modes' widths. The values by axis within one grain include tunnelling.", "Tunnelling isn't calculated again for the mean values without four-phonon scattering and with one isotope of each element, but is held at 0.37 W/(m K).", "By the fitted force constants, the lowest optical mode at Γ is 28 cm⁻¹, moving the atoms mostly perpendicular to c, with 40% of its kinetic energy on Nd, 39% on O and 21% on P; and the lowest mode of the waves that double the cell, at M, is 21 cm⁻¹, moving the atoms mostly perpendicular to c, with 55% of its kinetic energy on Nd, 30% on O and 15% on P. Under 40 cm⁻¹ the fit can be off by tens of cm⁻¹, and can hide a weak instability. A mode can be low because its atoms are heavy, so these shares needn't show which atom is held most loosely.", "A separate calculation of its harmonic spectrum, by frozen waves, found no imaginary mode at its own wavevectors.", "The remaining notes are on the crystal's structure and ground state.", "The crystal lies 35 meV per atom above another structure of this formula, a measured one (COD 9001650) in space group P2_1/c."]}, "run_times": {"this_property": ["Drawing of randomly displaced supercells: 2 s on 4 vCPUs (Intel Xeon).", "Our DFT code, r²SCAN single point, 64 runs: from 8 s (90 atoms, 2 k-points) to 22 s (90 atoms, 2×2×2 k-mesh) on 16 vCPUs, summing to 13 min.", "Our DFT code, r²SCAN single point, 18 runs: from 12 s (54 atoms, 2 k-points) to 22 s (54 atoms, 4 k-points) on 4 vCPUs (AMD EPYC), summing to 5.7 min.", "Our DFT code, r²SCAN DFPT permittivity and Born charges with their ground state (18 atoms, 4×4×4 k-mesh): 81 s on 16 vCPUs (AMD EPYC).", "phono3py and FourPhonon, phonon Boltzmann transport with three-phonon scattering and randomly sampled four-phonon processes, after a fit of force constants to given forces (18 atoms, 441 three-phonon q-points): 2.4 min on 16 vCPUs (Intel Xeon).", "Together these used 4.7 vCPU-hours."]}}